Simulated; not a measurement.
{"formula": "In2GaSn2", "space_group": "C2/m", "property": "Mössbauer parameters", "of": {"nucleus": "119Sn"}, "method": {"name": "r²SCAN", "program": "dft", "known_error": "In our tests its isomer shifts missed 27 measured ones by 0.12 mm/s on average, and its splittings were typically a quarter off, and too large for tin(II)."}, "notes": ["The parameters are for atoms at rest. Velocities are for the γ ray of 23.87 keV. The splitting has the sign of eQVzz, for the excited level's tabulated quadrupole moment Q of −132 mb (Stone, IAEA, INDC(NDS)-0833, 2021).", "The isomer shift is against CaSnO₃ or SnO₂, from the density at the nucleus by a straight line that is fitted to the measured shifts of 27 sites. How well it ranks similar crystals hasn't been tested.", "Spin–orbit coupling is left out, which can move the gradients at and beside In and Sn. In our tests it moved some heavy elements' by next to nothing, and Bi's in Bi₂Se₃ by over half.", "The remaining notes are on the crystal's structure and ground state.", "r²SCAN puts grey tin, the reference for Sn, about 0.1 eV per atom too far below white tin, the metal (against the real difference in Mehl et al., arXiv:2010.07168). So a metal's formation energy can be about 0.1 eV too high for each Sn atom, as our fit to measured intermetallics also finds, with a wide scatter. That changes its energy above the hull only where elemental Sn is a competing phase."], "values": {"sites": {"Sn": {"isomer_shift_mm_per_s": 2.81, "quadrupole_splitting_mm_per_s": 0.36, "Vzz_1e21_V_per_m2": -4.25, "asymmetry": 0.3, "Vzz_axis": "at 35° to its shortest bond (to Ga)"}}}, "structure": {"cell": {"a": 11.907, "b": 3.391, "c": 8.221, "beta": 130.7}, "sites": [["In", "4i", 0.4275, 0, 0.634], ["Ga", "2a", 0, 0, 0], ["Sn", "4i", 0.2324, 0, 0.8063]], "relaxed_in": "r²SCAN", "starting_structure": "a calculated one from the Alexandria database"}, "ground_state": {"method": "r²SCAN", "program": "dft", "energy_above_hull_meV_per_atom": 131, "magnetic_order": "none"}, "notes_on_the_results": {"notes": ["By Löwdin's projections, Sn's valence shell holds 1.58 s and 2.26 p electrons, of which the p orbital along the axis of Vzz holds 0.77 electrons, and the two across it 0.75 each on average. These counts move charge from anions to cations, so they compare only between sites with like neighbours, and to about 0.03 electron. In our tests an imbalance of under 0.2 electron followed the gradient poorly. In a few test crystals an s electron was worth about +3.6 mm/s of shift, and a p electron −0.4."]}, "run_times": {"this_property": ["r²SCAN single point with electric field gradients, 2 runs (5 atoms): 11 s (1,536 k-points) and 21 s (3,300 k-points) on 16 vCPUs (AMD EPYC).", "r²SCAN single point (5 atoms, 756 k-points): 33 s on 4 vCPUs (AMD EPYC).", "Together these used 11 vCPU-minutes."]}}